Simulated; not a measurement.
{"formula": "HfTaMn2Ir2Al2", "space_group": "P-4m2", "property": "magnetic moments under pressure", "method": {"name": "r²SCAN, from cells of slightly less and more volume with the shape and atoms relaxed, at 0 K", "program": "dft", "known_error": "In our tests of r²SCAN on three strongly magnetic metals, the net moment's fall with pressure was within 12% of the measured one in two of them, but three times too small in YFe₂, and in 29 crystals whose d ln m/d ln V was 1 or more, another meta-GGA found no magnetic order in half, and typically differed by a factor of two in the rest."}, "notes": ["The values leave out spin–orbit coupling.", "The remaining notes are on the crystal's structure and ground state.", "r²SCAN can give a metal moments that are too large, or that the real one lacks, and can choose the wrong order."], "caution": "The crystal's structure or ground state is in some doubt; see the notes after the results.", "values": {"log_moment_slope_with_log_volume": 0.95, "hydrostatic_bulk_modulus_GPa": 175}, "structure": {"cell": {"a": 4.418, "c": 6.269}, "sites": [["Hf", "1a", 0, 0, 0], ["Ta", "1c", 0.5, 0.5, 0.5], ["Mn", "2g", 0, 0.5, 0.2566], ["Ir", "2g", 0, 0.5, 0.7423], ["Al", "1b", 0.5, 0.5, 0], ["Al", "1d", 0, 0, 0.5]], "relaxed_in": "r²SCAN", "starting_structure": "a calculated one from the Open Quantum Materials Database"}, "ground_state": {"method": "r²SCAN", "program": "dft", "energy_above_hull_meV_per_atom": 64, "magnetic_order": "antiferromagnetic"}, "notes_on_the_results": {"notes": ["With 2% less and more volume (steps of 0.02 in ln V), and the shape and atoms relaxed, in the same magnetic order, the pressure changes by +3.63 and −3.38 GPa, which is a bulk modulus of 175 GPa. Each 1% of volume changes a by 0.36% and c by 0.29%.", "The integral of the spin density's size, which is 1.00 μB per atom, changes by −2.00% when squeezed and by +1.79% when stretched, so d ln m/d ln V is 0.95.", "The remaining notes are on the crystal's structure and ground state.", "In its magnetic order, a distortion strains the crystal by up to 0.4%, which is averaged out in the structure that is given."]}, "run_times": {"this_property": ["r²SCAN relaxation in a fixed cell, 8 runs (16 atoms, 360 k-points, spin-polarised): from 60 s (1 step) to 2.3 min (2 steps) on 16 vCPUs, summing to 13 min."]}}